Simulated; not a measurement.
{"formula": "NaLiGe2Cl6", "space_group": "R3", "property": "Bader charges", "method": {"name": "r²SCAN+rVV10, with Bader's analysis of the density", "program": "our DFT code", "known_error": "In our tests on over 100 crystals, our DFT code's and VASP's mean charges of an element differed by 0.01 e in the median, and by about 0.3 e at most, in perchlorates, where our DFT code's match a calculation with all the electrons."}, "notes": ["A Bader charge is not an oxidation state: in a salt it's usually smaller, and in an alloy it also counts how the atoms share the space.", "Our own script averages the atoms' charges, and gives any maximum of the density on a bond between two like atoms of a non-metal or metalloid to those atoms.", "The remaining notes are on the crystal's structure and ground state.", "The gap of a halide in r²SCAN+rVV10 is typically 25 to 35% too narrow, by our tests."], "structure": {"cell": {"a": 6.87, "c": 19.2}, "sites": [["Na", "3a", 0, 0, 0], ["Li", "3a", 0, 0, 0.4973], ["Ge", "3a", 0, 0, 0.1739], ["Ge", "3a", 0, 0, 0.668], ["Cl", "9b", 0.02, 0.4127, 0.7695], ["Cl", "9b", 0.0335, 0.6209, 0.262]], "relaxed_in": "r²SCAN+rVV10", "starting_structure": "a calculated one from the Alexandria database"}, "values": {"mean_charges_e": {"Na": 0.88, "Li": 0.92, "Ge": 1.17, "Cl": -0.69}, "mean_basin_volumes_Å3": {"Na": 8.8, "Li": 3.8, "Ge": 20.8, "Cl": 33.0}}, "ground_state": {"method": "r²SCAN+rVV10", "program": "our DFT code", "energy_above_hull_meV_per_atom": 30, "magnetic_order": "none"}, "notes_on_the_results": {"notes": ["The basins leave out 4% of the cell, where the density is under 0.001 electrons per bohr³."]}, "run_times": {"this_property": ["Our DFT code, r²SCAN+rVV10 single point with Bader charges (10 atoms, 196 k-points): 28 s on 4 vCPUs (AMD EPYC)."]}}